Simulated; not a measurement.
{"formula": "Cr8N", "space_group": "P4_2/mnm", "property": "magnetocrystalline anisotropy and orbital moments", "method": {"name": "r²SCAN with spin–orbit coupling, in the projected form, by second variation, summed by tetrahedra, without the spins' canting", "program": "dft", "known_error": "On 20 ferromagnetic metals in our tests, given their measured structures and orders, it had the measured easy direction for 16 and the anisotropy constant within a factor of two for 10, but another order can reverse its sign. r²SCAN has no unique form for spins that can tilt. On 60 random magnets with small cells, in the DFT code but with smearing, older PAW data and coarser k-meshes, the spin–orbit part in its multicollinear form, which we trust less, differed from the projected form's by a median of 21%, and had the other sign for 6."}, "notes": ["The anisotropy is for 0 K, and includes the dipolar energy. We haven't tested the orbital moments against measurements.", "The remaining notes are on the crystal's structure and ground state.", "r²SCAN can give a metal moments that are too large, or that the real one lacks, and can choose the wrong order.", "r²SCAN puts the magnetic metals Cr, Fe and Co too low in energy beside many of their compounds, so this crystal's energy above the hull may be too high."], "values": {"anisotropy_constant_MJ_per_m3": 0.16, "anisotropy_energy_meV_per_magnetic_atom": 0.013, "easy_axis": "c", "direction_is_clear_of_the_k_point_error": true, "orbital_moments_μB": {"spins along c": {"Cr1": -0.01, "Cr2": -0.012, "Cr3": -0.01}, "spins along a": {"Cr1": -0.011, "Cr2": -0.008, "Cr3": -0.01}}}, "structure": {"cell": {"a": 8.621, "c": 2.947}, "sites": [["Cr", "4f", 0.1583, 0.1583, 0], ["Cr", "4f", 0.3903, 0.3903, 0], ["Cr", "8i", 0.1143, 0.6303, 0], ["N", "2a", 0, 0, 0]], "relaxed_in": "r²SCAN", "starting_structure": "a guess, made by putting other elements into another crystal's structure, and relaxing or resizing it with learned potentials"}, "ground_state": {"method": "r²SCAN", "program": "dft", "energy_above_hull_meV_per_atom": 104, "magnetic_order": "antiferromagnetic"}, "notes_on_the_results": {"notes": ["In the calculated order, spins are opposed in all of the Cr1–Cr3 pairs at 2.46 Å and in all of the Cr3–Cr3 pairs at 2.58 Å. An element's sites are numbered as they come in the structure. The real crystal's pattern can be another.", "Spin–orbit coupling is added to the collinear state by second variation. In r²SCAN the spin moments within atomic spheres are Cr1 ±1.99, Cr2 ±1.95, Cr3 ±2.46, N ±0.11 μB.", "The easy axis is c. Spins at right angles to it, along a, cost 0.0135 meV per magnetic atom more, so K = 0.158 MJ/m³, to within about 0.008 from the k-points and how they are summed.", "In meV per magnetic atom, the energy along a less that along c is made of +0.0071 from spin–orbit coupling in second variation with smearing, +0.0014 from removing the smearing and +0.0050 from the dipolar fields between the atoms (without a sample's shape). Half the change in each element's spin–orbit energy is Cr +0.0065, N +0.0004. That splits what two elements cause together equally between them, and would add up to the first part if second order were exact.", "Orbital moments are means over a site's atoms, projected on orthogonalised (Löwdin) atomic orbitals, in second variation, and positive where parallel to the atom's spin.", "The dipolar part is summed over the spin density of the run without spin–orbit coupling. It leaves out each atom's field on itself, taking an atom to be all the points that lie nearest to it. With touching spheres as the atoms, it would be +0.0046 meV per magnetic atom, in place of +0.0050.", "In its projected form, r²SCAN sees the spin density only along the direction that is being tested, so a tilt of the spins away from that direction has no exchange field. Symmetry lets the spins cant when they lie along some of these directions. The projected form leaves out the energy of that canting, which can exceed the whole anisotropy, and reverse its sign.", "The finest k-mesh has 1,296 points. The directions' energies are summed on it by tetrahedra, which have no smearing but converge more slowly with the k-mesh. The density, the spin and orbital moments and the elements' shares have a Gaussian smearing of 0.1 eV. The PAW data and the cutoff, of 561 eV, are the defaults of the DFT code."]}, "run_times": {"this_property": ["r²SCAN single point (18 atoms, 162 k-points, spin-polarised): 29 s on 8 vCPUs (Intel Xeon).", "NumPy and SciPy, dipolar sum over the spin density: 7 s on 8 vCPUs (Intel Xeon).", "r²SCAN single point with force-theorem magnetic anisotropy, continued from the converged state (18 atoms, 162 k-points, 1,296-point k-mesh for the non-self-consistent bands, spin-polarised): 5.8 min on 8 vCPUs (Intel Xeon).", "Together these used 51 vCPU-minutes."]}}